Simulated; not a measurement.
{"formula": "GaIrS", "space_group": "Pmn2_1", "property": "spin–orbit splittings at the band edges", "method": {"name": "r²SCAN with spin–orbit coupling", "program": "dft", "known_error": "In our tests on 11 semiconductors with no atom heavier than tellurium, r²SCAN's split-off energies were typically 5% under the measured ones (in Carrier and Wei, arXiv:cond-mat/0403409), while its gaps are usually too narrow, and its spin splittings have had only one test against measurement (Sakano et al., arXiv:1205.3005)."}, "notes": ["The bands, and so the gap, were made self-consistent with spin–orbit coupling, with no atom moved.", "Coordinates of k are in the reciprocal axes of the conventional cell.", "The remaining notes are on the crystal's structure and ground state.", "With spin–orbit coupling a gap in r²SCAN is usually too narrow, so it needn't be nearer the real one than the gap without."], "structure": {"cell": {"a": 2.924, "b": 5.437, "c": 6.151}, "sites": [["Ga", "2a", 0, 0.0778, 0], ["Ir", "2a", 0, 0.2789, 0.3561], ["S", "2a", 0, 0.4225, 0.7376]], "relaxed_in": "r²SCAN", "starting_structure": "a calculated one from the Alexandria database"}, "values": {"r²SCAN_gap_without_the_coupling_eV": 0.85, "r²SCAN_gap_with_the_coupling_eV": 0.69, "valence_top_at": "near k = (0.24, 0, 0.46)", "conduction_bottom_at": "near k = (0.21, 0, 0)", "valence_spin_splitting_meV": 44, "conduction_spin_splitting_meV": 190}, "ground_state": {"method": "r²SCAN", "program": "dft", "energy_above_hull_meV_per_atom": 64, "magnetic_order": "none"}, "notes_on_the_results": {"notes": ["Without the coupling, neither edge is a threefold level that lies clear of the other bands, so no split-off energy is given.", "Spins at the valence edge: the band's two branches lie 44 meV apart. The edge is a valley away from the k-points at which time reversal makes them meet, so it has no linear coefficient. Of such points the band comes nearest to the edge at the zone-boundary point k = (0.5, 0, 0.5), 6.3 meV lower, near which its branches part by 2αk, with α of 0.44 eV Å along [0 0 1] and next to nothing across it.", "Spins at the conduction edge: the band's two branches lie 194 meV apart, with their spins along [0 1 0]. The edge is a valley away from the k-points at which time reversal makes them meet, so it has no linear coefficient.", "The remaining notes are on the crystal's structure and ground state.", "At its size, the gap in r²SCAN is typically 20 to 40% too narrow, by our tests, and can be under half the real one."]}, "run_times": {"this_property": ["r²SCAN+SOC single point with band energies (6 atoms, 160 k-points, with a search for the band edges over many further k-points): 22 s on 16 vCPUs (AMD EPYC)."]}}